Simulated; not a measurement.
{"reaction": "[WO₂F₂(OH)₂]²⁻ + H⁺ + e⁻ ⇌ [WOF₂(OH)₃]²⁻", "what": "Reduction of W(VI) with 2 × fluoride, at a net charge of −2, to W(V), with a proton for each electron", "ligand": {"name": "fluoride", "as_a_neutral_molecule": "HF", "SMILES_without_its_movable_protons,_and_with_its_donors_numbered": "[F-:1]"}, "about": "An equilibrium in water at 25 °C and infinite dilution, of the sort that decides what wet etches, cleans and polishes dissolve and keep in solution. A complex here has one central atom, and is given in its lowest form found, with whatever number of bound waters that has. Ions and ligands are crossed to fill series, so many of these species would really precipitate, polymerise or react further, or form too slowly to be seen, and none of that is considered.", "series": ["Reduction of M(VI) with 2 × fluoride, at a net charge of −2, to M(V), with a proton for each electron", "Reduction of W(VI) with 2 × L, at a net charge of −2, to W(V), with a proton for each electron", "Reduction of W(VI) with n × fluoride, at a net charge of −2, to W(V), with a proton for each electron", "Reduction of W(VI) with 2 × fluoride, at a net charge of q, to W(V), with a proton for each electron"], "method": {"solvent": "There are two models of the water, both inside a continuum. The fuller one gives each solute 12 explicit outer waters, beyond any that are bound to its centre. The other has no outer waters. The continuum has no hydrogen bonds, and hydrates small or highly charged ions too weakly, so without outer waters a reaction that neutralises charge is often too favourable by many powers of ten.", "structures": "The learned potential OrbMol-v2, with a cheap continuum and corrections from DFT, searched the number of bound waters, the donors, the protons' places, the shape and the conformation. The lowest forms were then relaxed in B3LYP-D4 by PySCF, in C-PCM water with SMD's radii, with def2-SVP on H to F, def2-TZVP on heavier atoms (less the main groups' f functions), and diffuse functions on N, chalcogens and halogens. They were ranked by their free energy in ωB97M-V, the main method, less 8 kJ/mol for each bound water, which is our estimate of its gain from outer waters. The lowest was given outer waters, as were any close second and any likely form with one or two more bound waters, which may last only among outer ones. The lowest of those was then taken, by that method and the potential's vibrations, or by DFT's own where those were in doubt. It's used in every method. The model with no outer waters uses the form from which that cluster was begun, which needn't be its own lowest. Except under its clusters, a species is described below as it is with no outer waters.", "outer_waters": "The learned potential searched about 250 arrangements of the outer waters on that form, and B3LYP-D4 relaxed the whole of the likeliest cluster in which the solute keeps its protons and ligands. Its vibrations are from one-sided differences of DFT's forces, less the potential's estimate of their anharmonic error. A solute X has the chemical potential of X(H₂O)₁₂, less that of (H₂O)₁₂ at a twelfth of the liquid's concentration. One minimum so stands for the liquid's many arrangements. Bound waters may come off as it relaxes, which leaves more than 12 outer ones, and those further ones are subtracted at water's own chemical potential. The solute's conformation isn't searched again among the waters, so it may keep an inner hydrogen bond that they would really open. A free ligand, or an ion with only water's ligands, usually has the mean of two or three independent searches. Any CCSD(T) value with outer waters is ωB97M-V's, plus what CCSD(T) changes in the reaction without them, in which each proton is for this counted as H₃O⁺ less H₂O. There is none if a species has another form among the waters.", "free_energies": "All methods share the terms for nuclear motion: a rigid rotor with B3LYP-D4's unscaled harmonic vibrations, from differences of its forces, with Grimme's free-rotor entropy for modes under about 100 cm⁻¹. Small imaginary wavenumbers, which waters' nearly free turns often give, count as real. The terms include the spin's multiplicity and the symmetry number, which for a complex and its clusters is that of its donors on the nearest ideal polyhedron, halved if it's chiral and its ligand isn't. A linear complex has the whole molecule's, if that is larger. Other forms, conformers and orbital degeneracy aren't counted. Solutes are at 1 mol/L, and water is the pure liquid.", "stand_ins": "So it searched again, with a closed-shell element standing in for the centre, for the forms and outer waters of [WO₂F₂(OH)₂]²⁻, and for the forms and outer waters of [WOF₂(OH)₃]²⁻. DFT relaxed both results with the real element, and the second was taken if it was clearly lower or a new form.", "energies": "Final energies are single points by PySCF, in the def2-TZVPD basis with density fitting, in SMD's continuum of water at 25 °C, with SMD18's radii for Br and I and at least 2 Å for each metal. Elements past Kr have def2's scalar-relativistic core potentials, and there is no other relativity, no spin–orbit coupling and no counterpoise correction. The second continuum is C-PCM, with 1.2 times the van der Waals radii (1.32 Å for H, and at least 2.4 Å for metals) and no surface tensions. The values in a vacuum are on the same structures. There most ions with two or more negative charges don't bind their last electrons, which only the basis holds in. Open shells are unrestricted. Several fillings of the centre's open shell were tried where its levels lie close.", "water": "With outer waters, a water molecule's chemical potential is the step from (H₂O)₁₂ to (H₂O)₁₃, by the means of about 16 searches of each. Without them, it's that of one molecule in the continuum, at 55.34 mol/L.", "electrons": "The electron is at the standard hydrogen electrode, with H₂ gas at 1 bar calculated in the same method.", "properties": "Charges, spins and Wiberg's bond orders are of ωB97M-V's orbitals in SMD, in intrinsic atomic orbitals that are built on the free atoms' Hartree–Fock orbitals. The frontier levels are that calculation's too, where the lowest empty one is often a diffuse state, and the dipole is about the centre of mass.", "tests": "Of 464 species that were searched again with twice the starts, 13 came out over 14 kJ/mol lower with outer waters, which is 2.5 powers of ten in a constant, and 13 as much higher. The largest fall was 25 kJ/mol. Of 925 searches of outer waters on ions that had several, 1 ended over 25 kJ/mol above their middle one, or the lower of two. Such a stray is left out, but wouldn't be noticed in a complex with a ligand, which nearly always has only one. In 189 reactions with no outer waters, ωB97M-V/def2-QZVPPD was 2.9 kJ/mol from the main method on average (4.2% of their free energies' mean size). In 189 reactions with no outer waters, ωB97M-V by Psi4 was 0.9 kJ/mol from the main method on average (1.3% of their free energies' mean size).", "runs": "The runs below include those on rival forms, whose warnings needn't apply to the forms that are used."}, "doubts": ["Some of these results are doubtful; see the notes after them."], "results": [{"model": "with 12 outer waters", "equation": "[WO₂F₂(OH)₂]²⁻ + H⁺ + e⁻ ⇌ [WOF₂(OH)₃]²⁻", "known_error": "Against 76 potentials that were measured, or follow from measured constants, ωB97M-V's values with 12 outer waters were 0.20 V off on average (34% of their mean size), with a mean error of +0.12. The other methods' average misses were: PBE0-D3(BJ) 0.19, r²SCAN-D4 0.31, CCSD(T) 0.08 (on 12). Between like-charged cases that differ only in the ion or the ligand, the 104 changes were off by 35% of their measured mean size, and 96% of the 83 of 0.2 V or more had the right sign. Within one oxidation state, the 46 changes were off by 14% of their measured mean size, and 100% of the 35 of 0.2 V or more had the right sign. The check of ωB97M-V, whose marks were 0.3 V, 50% and 85%, was passed. For the 2 with this case's charges, the mean error was −0.12. Too few have this ion or this ligand to give an error for those.", "scatter": "Independent searches of one solute's outer waters scatter by about 6 kJ/mol, which here is a standard deviation of about 0.08 in the value.", "standard potential against the hydrogen electrode, in V": {"ωB97M-V": -0.34, "PBE0-D3(BJ)": -0.44, "r²SCAN-D4": -0.75}, "agreement": "The 3 methods agree in sign, and span 0.41, or 121% of ωB97M-V's value. They share the structures and the model of the water, whose errors aren't in that spread."}, {"model": "with no outer waters", "equation": "[WO₂F₂(OH)₂]²⁻ + H⁺ + e⁻ ⇌ [WOF₂(OH)₃]²⁻", "known_error": "Against 76 potentials that were measured, or follow from measured constants, ωB97M-V's values with no outer waters were 0.47 V off on average (83% of their mean size), with a mean error of +0.43. The other methods' average misses were: PBE0-D3(BJ) 0.36, r²SCAN-D4 0.27, LC-ωPBE-D3(BJ) 0.44, CCSD(T) 0.29 (on 12). Between like-charged cases that differ only in the ion or the ligand, the 104 changes were off by 29% of their measured mean size, and 99% of the 83 of 0.2 V or more had the right sign. Within one oxidation state, the 46 changes were off by 18% of their measured mean size, and 100% of the 35 of 0.2 V or more had the right sign. The check of ωB97M-V, whose marks were 0.3 V, 50% and 85%, was missed. For the 2 with this case's charges, the mean error was −0.19. Too few have this ion or this ligand to give an error for those.", "standard potential against the hydrogen electrode, in V": {"ωB97M-V": -0.49, "PBE0-D3(BJ)": -0.61, "r²SCAN-D4": -0.91, "LC-ωPBE-D3(BJ)": -0.42}, "agreement": "The 4 methods agree in sign, and span 0.49, or 100% of ωB97M-V's value. They share the structures and the model of the water, whose errors aren't in that spread.", "in_another_continuum": {"ωB97M-V in C-PCM": -0.53}}], "change_per_unit_of_pH_V": -0.059, "free_energy's_parts_kJ_per_mol, with H₂ as the reductant": {"ωB97M-V energy in a vacuum": 42.4, "ωB97M-V SMD solvation": -13.7, "B3LYP-D4 nuclear motion, with spin and symmetry": 18.8, "total with no outer waters": 47.6, "ωB97M-V change to the model with outer waters": -15.1, "total with 12 outer waters": 32.5}, "species": [{"species": "[WO₂F₂(OH)₂]²⁻", "spin": "singlet", "coordination_number": 6, "shape": "distorted octahedral", "opposite_each_other": ["F and O", "F and O", "OH and OH"], "bonds_to_the_centre": [{"donor": "F", "B3LYP-D4_lengths_Å": [2.076, 2.077], "ωB97M-V_bond_orders": [0.38, 0.38]}, {"donor": "O", "B3LYP-D4_lengths_Å": [1.761, 1.761], "ωB97M-V_bond_orders": [1.55, 1.55]}, {"donor": "OH", "B3LYP-D4_lengths_Å": [1.991, 1.991], "ωB97M-V_bond_orders": [0.67, 0.67]}], "ωB97M-V_charges_e": {"W": 2.11, "F, on average": -0.71, "O, on average": -0.82, "OH, on average": -0.52}, "most_positive_proton": {"on": "O", "ωB97M-V_charge_e": 0.387, "B3LYP-D4_bond_length_Å": 0.969}, "ωB97M-V_levels_eV": {"highest filled": -9.958, "lowest empty": 1.084}, "ωB97M-V_dipole_D": 1.42, "ωB97M-V_SMD_solvation_energy_kJ_per_mol": -892.2, "B3LYP-D4_zero_point_energy_kJ_per_mol": 93.6, "symmetry_number": 2, "searched": {"relaxations by the learned potential": 528, "constitutions ranked by DFT": 20, "forms that DFT began to relax": 12}, "other_forms": [{"form": "[WO₃F₂]²⁻", "spin": "singlet", "shape": "trigonal bipyramidal", "donors": {"F": 2, "O": 3}, "free_energy_above_it_with_no_outer_waters_kJ_per_mol": {"ωB97M-V": 10.2, "PBE0-D3(BJ)": 3.3, "r²SCAN-D4": 11.0, "LC-ωPBE-D3(BJ)": 9.1}}], "B3LYP-D4_harmonic_wavenumbers_cm⁻¹": "162 163 182 232 241 244 295 297 334 366 386 388 406 519 563 758 774 832 917 3796 3797", "B3LYP-D4_atoms_Å": "W 0.000 0.000 0.000; F 1.835 -0.921 0.308; F -0.051 -0.282 2.057; O 0.209 -0.154 -1.741; O 1.150 1.582 0.376; O -0.785 -1.827 0.105; O -1.452 0.991 0.097; H 2.081 1.331 0.472; H -0.950 -2.091 1.023", "its_clusters_with_outer_waters": [{"hydrogen_bonds_given_to_the_outer_waters": 2, "hydrogen_bonds_taken_from_them": 9, "ωB97M-V_charge_on_them_e": -0.42, "B3LYP-D4_bonds_to_the_centre_Å": {"F": [2.139, 2.155], "O": [1.746, 1.755], "OH": [1.962, 1.964]}, "ωB97M-V_chemical_potential_less_that_with_no_outer_waters_kJ_per_mol": -21.4}], "the_first_cluster's_B3LYP-D4_atoms_Å": "W 0.000 0.000 0.000; F 2.137 -0.098 -0.048; F 0.400 -1.188 1.752; O 0.010 0.933 -1.486; O 0.399 1.457 1.256; O 0.192 -1.757 -0.852; O -1.709 -0.072 0.350; H 1.188 1.449 1.861; H 0.639 -2.477 -0.353; O 2.675 -1.135 3.243; H 3.298 -1.476 2.571; H 1.814 -1.177 2.773; O 3.736 -2.047 0.766; H 4.539 -2.116 0.229; H 3.205 -1.311 0.375; O -2.083 -2.759 -1.940; H -2.430 -3.388 -1.289; H -1.251 -2.402 -1.531; O 1.414 -3.601 0.881; H 0.987 -2.955 1.477; H 2.327 -3.247 0.801; O -3.882 -0.726 -2.304; H -3.240 -1.470 -2.178; H -4.392 -0.966 -3.091; O -2.393 1.613 -2.730; H -2.927 0.799 -2.591; H -1.534 1.411 -2.302; O 2.587 1.612 2.857; H 3.191 1.783 2.100; H 2.725 0.659 3.072; O -2.018 4.266 0.306; H -1.068 4.217 0.064; H -2.067 3.681 1.093; O 3.868 1.884 0.390; H 3.252 1.157 0.135; H 4.754 1.502 0.309; O 0.764 3.839 -0.096; H 0.681 2.976 0.378; H 1.234 4.414 0.526; O -1.814 2.484 2.490; H -0.997 2.077 2.106; H -1.508 2.954 3.280; O -0.995 -0.707 4.025; H -0.502 -0.868 3.191; H -0.370 -0.949 4.724"}, {"species": "[WOF₂(OH)₃]²⁻", "spin": "doublet", "spins_tried": ["doublet"], "ωB97M-V_⟨S²⟩": 0.754, "coordination_number": 6, "shape": "octahedral", "opposite_each_other": ["F and O", "F and OH", "OH and OH"], "bonds_to_the_centre": [{"donor": "F", "B3LYP-D4_lengths_Å": [2.029, 2.079], "ωB97M-V_bond_orders": [0.47, 0.38]}, {"donor": "O", "B3LYP-D4_lengths_Å": [1.757], "ωB97M-V_bond_orders": [1.61]}, {"donor": "OH", "B3LYP-D4_lengths_Å": [1.999, 2.029, 2.032], "ωB97M-V_bond_orders": [0.66, 0.6, 0.59]}], "ωB97M-V_charges_e": {"W": 1.95, "F, on average": -0.7, "O": -0.83, "OH, on average": -0.57}, "ωB97M-V_spin_on_the_centre": 0.95, "most_positive_proton": {"on": "O", "ωB97M-V_charge_e": 0.381, "B3LYP-D4_bond_length_Å": 0.97}, "ωB97M-V_levels_eV": {"highest filled": -7.058, "lowest empty": 1.024}, "ωB97M-V_dipole_D": 2.95, "ωB97M-V_SMD_solvation_energy_kJ_per_mol": -905.8, "B3LYP-D4_zero_point_energy_kJ_per_mol": 117.2, "symmetry_number": 1, "searched": {"relaxations by the learned potential": 264, "constitutions ranked by DFT": 13, "forms that DFT began to relax": 14}, "B3LYP-D4_harmonic_wavenumbers_cm⁻¹": "133 142 173 185 208 218 237 242 280 292 308 335 378 452 472 514 557 735 757 770 879 3768 3778 3778", "B3LYP-D4_atoms_Å": "W 0.000 0.000 0.000; F -1.546 0.075 1.312; F -0.698 1.918 -0.393; O 0.444 -1.629 0.485; O 1.209 0.980 1.307; O 1.372 0.318 -1.419; O -1.310 -0.517 -1.461; H 0.762 1.255 2.122; H 2.184 0.737 -1.092; H -0.913 -0.572 -2.343", "its_clusters_with_outer_waters": [{"hydrogen_bonds_given_to_the_outer_waters": 2, "hydrogen_bonds_taken_from_them": 9, "ωB97M-V_charge_on_them_e": -0.59, "B3LYP-D4_bonds_to_the_centre_Å": {"F": [2.022, 2.155], "O": [1.734], "OH": [2.012, 2.021, 2.025]}, "ωB97M-V_chemical_potential_less_that_with_no_outer_waters_kJ_per_mol": -36.5}], "the_first_cluster's_B3LYP-D4_atoms_Å": "W 0.000 0.000 0.000; F -1.752 0.196 0.989; F -0.756 1.851 -0.804; O 0.419 -1.483 0.796; O 0.988 1.287 1.205; O 1.565 0.201 -1.247; O -1.070 -0.756 -1.543; H 0.488 1.776 1.893; H 2.290 0.734 -0.881; H -0.567 -1.070 -2.322; O -2.881 1.018 -2.534; H -2.271 0.304 -2.218; H -2.495 1.795 -2.099; O 2.344 3.303 -0.151; H 1.855 2.604 0.344; H 1.850 3.385 -0.993; O -2.061 -3.239 -3.932; H -2.418 -3.109 -3.028; H -1.254 -2.683 -3.952; O -1.662 3.777 0.782; H -1.339 4.609 0.405; H -1.329 3.074 0.172; O 0.643 3.381 -2.480; H 0.944 2.697 -3.112; H 0.056 2.867 -1.879; O 0.314 -1.719 -3.924; H 1.062 -2.048 -3.373; H 0.562 -0.790 -4.114; O 2.360 -2.257 -2.124; H 3.244 -2.184 -2.514; H 2.166 -1.358 -1.754; O 3.460 0.474 1.929; H 2.549 0.784 1.681; H 4.035 1.222 1.715; O -2.881 -2.703 -1.261; H -3.752 -2.279 -1.227; H -2.231 -1.947 -1.287; O 1.293 0.942 -3.827; H 2.176 0.934 -4.228; H 1.435 0.665 -2.881; O -0.410 2.944 3.044; H -0.869 3.373 2.277; H 0.141 3.630 3.448; O -1.831 0.608 3.676; H -1.852 0.364 2.726; H -1.338 1.453 3.661"}], "notes_on_the_results": {"doubts": ["[WO₂F₂(OH)₂]²⁻: In a cluster with outer waters: It has an imaginary wavenumber of 114i cm⁻¹, which was counted as real, so it may not be a minimum."]}, "run_times": ["a search by a learned potential (OrbMol-v2, with a cheap continuum), with single points by B3LYP-D4 in C-PCM water in PySCF, 2 runs (3 to 12 atoms): 18 to 90 s each on 8 vCPUs (AMD EPYC).", "relaxation of the likeliest forms by B3LYP-D4 in C-PCM water, in PySCF, 4 runs (3 to 9 atoms): 17 to 149 s each on 4 vCPUs (AMD EPYC).", "a search by a learned potential (OrbMol-v2, with a cheap continuum), with single points and forces by B3LYP-D4 in C-PCM water in PySCF, 2 runs (12 to 13 atoms): 161 to 183 s each on 8 vCPUs (AMD EPYC, Intel Xeon).", "a search by a learned potential (OrbMol-v2, with a cheap continuum and a closed-shell stand-in for the centre), with single points by B3LYP-D4 in C-PCM water in PySCF (12 atoms): 42 s on 8 vCPUs (AMD EPYC).", "a search by a learned potential (OrbMol-v2, with a cheap continuum and a closed-shell stand-in for the centre), with single points and forces by B3LYP-D4 in C-PCM water in PySCF, 2 runs (12 to 13 atoms): 163 to 179 s each on 8 vCPUs (AMD EPYC).", "relaxation of the likeliest forms by B3LYP-D4 in C-PCM water, in PySCF, 3 runs (10 to 12 atoms): 79 to 570 s each on 8 vCPUs (AMD EPYC, Intel Xeon).", "vibrations by B3LYP-D4 in C-PCM water, in PySCF, 4 runs (2 to 9 atoms): 5 to 240 s each on 4 vCPUs (AMD EPYC, Intel Xeon).", "def2-TZVPD single points in PySCF, in four functionals in SMD water, and in ωB97M-V also in C-PCM and a vacuum, 8 runs (2 to 10 atoms): 5 to 345 s each on 4 vCPUs (AMD EPYC).", "a search for forms with more bound waters by a learned potential (OrbMol-v2, with a cheap continuum), with single points by B3LYP-D4 in C-PCM water in PySCF (12 atoms): 21 s on 8 vCPUs (Intel Xeon).", "a search of outer waters by a learned potential (OrbMol-v2, with a cheap continuum), 2 runs (45 to 46 atoms): 811 to 866 s each on 32 vCPUs (AMD EPYC).", "relaxation with outer waters by B3LYP-D4 in C-PCM water, in PySCF, 4 runs (45 to 46 atoms): 491 to 2,166 s each on 16 vCPUs (AMD EPYC, Intel Xeon).", "a search of outer waters by a learned potential (OrbMol-v2, with a cheap continuum), with a closed-shell stand-in for the centre, 2 runs (45 to 46 atoms): 742 to 1,345 s each on 32 vCPUs (AMD EPYC, Intel Xeon).", "vibrations with outer waters by B3LYP-D4 in C-PCM water, in PySCF, 4 runs (45 to 46 atoms): 1,094 to 1,770 s each on 32 vCPUs (AMD EPYC, Intel Xeon).", "def2-TZVPD single points in PySCF, in three functionals in SMD water, 2 runs (45 to 46 atoms): 1,056 to 1,095 s each on 16 vCPUs (AMD EPYC, Intel Xeon).", "vibrations by B3LYP-D4 in C-PCM water, in PySCF (10 atoms): 130 s on 16 vCPUs (AMD EPYC).", "relaxation by B3LYP-D4 in C-PCM water, in PySCF (2 atoms): 17 s on 4 vCPUs (AMD EPYC)."]}